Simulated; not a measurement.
{"material": "amorphous Al₅₂P₂₇B₂₁ oxide", "nominal_atomic_percent": {"Al": 18.77, "B": 7.58, "O": 63.9, "P": 9.75}, "how_its_cells_were_made": "The learned potential PET-MAD-S 1.6 cooled 6 melts of about 100 atoms (starting temperature 3700 to 4100 K) at 100 to 110 K/ps, with its pressure corrected to DFT's, to 45% of their starting temperature, and then to 300 K in a few ps. VASP, in r²SCAN+rVV10 without spin, then relaxed each glass's atoms and volume at 0 K. Springs kept the hot anions from pairing. So fast a quench leaves more disorder than a real glass has, and the composition may really crystallise or unmix.", "cell": "Number 4 of 6. One cell's values scatter about the glass's.", "atoms_in_the_cell": {"Al": 19, "B": 7, "O": 64, "P": 10}, "structure": {"method": "A learned potential's quench, last relaxed in r²SCAN+rVV10 by our DFT code.", "cubic_cell_side_angstrom": 11.094, "positions_angstrom": {"Al": [[4.82, 8.7, 0.67], [10.17, 6.11, 4.7], [6.65, 1.75, 4.6], [8.28, 7.68, 9.19], [5.59, 1.95, 0.75], [1.51, 9.1, 5.8], [5.1, 6.92, 8.97], [6.33, 9.78, 9.36], [0.61, 1.05, 5.39], [10.02, 7.67, 7.03], [1.99, 3.73, 4.22], [7.28, 5.62, 3.7], [8.79, 1.42, 1.16], [2.03, 3.91, 9.49], [0.19, 8.99, 8.92], [8.86, 2.92, 8.96], [3.14, 0.64, 5.07], [0.04, 8.26, 2.96], [7.61, 7.71, 5.79]], "B": [[10.12, 2.69, 6.53], [4.3, 2.27, 9.19], [9.02, 3.52, 4.54], [7.15, 10.14, 4.68], [3.26, 7.35, 6.95], [0.1, 5.19, 2.4], [3.0, 6.47, 10.53]], "O": [[8.25, 7.58, 11.09], [5.24, 2.15, 8.09], [5.66, 5.32, 9.4], [4.69, 3.21, 1.66], [10.22, 2.5, 1.22], [9.86, 3.73, 10.17], [6.66, 9.07, 5.2], [4.29, 0.69, 6.33], [8.72, 1.18, 9.04], [8.95, 4.87, 4.18], [6.35, 11.09, 3.93], [7.26, 5.27, 0.23], [2.93, 5.3, 9.93], [8.76, 0.55, 2.67], [8.14, 9.87, 9.43], [5.97, 4.65, 3.17], [5.9, 7.27, 0.92], [3.82, 10.84, 3.76], [10.52, 10.54, 9.15], [3.04, 8.49, 6.31], [9.39, 7.54, 5.26], [4.76, 1.91, 10.37], [7.29, 2.1, 0.88], [3.08, 2.72, 8.87], [9.27, 3.32, 7.34], [10.12, 7.69, 8.91], [1.46, 8.93, 10.11], [4.4, 6.89, 7.43], [0.97, 4.49, 8.13], [5.12, 0.64, 1.84], [0.32, 8.83, 7.12], [10.92, 5.96, 6.39], [0.62, 8.64, 1.37], [10.18, 3.12, 5.16], [7.86, 6.52, 2.28], [6.88, 6.33, 5.17], [1.99, 6.87, 0.34], [9.75, 9.37, 3.01], [7.31, 3.53, 9.48], [2.0, 2.01, 4.67], [8.3, 7.97, 7.36], [1.08, 3.38, 10.91], [10.71, 0.29, 4.18], [5.3, 9.3, 2.41], [8.1, 5.86, 9.03], [0.94, 8.37, 4.38], [1.76, 10.85, 5.71], [4.0, 7.39, 10.29], [10.7, 4.96, 1.12], [5.16, 2.46, 4.05], [1.78, 4.59, 5.74], [6.43, 8.04, 9.08], [6.69, 1.31, 6.28], [8.47, 10.55, 4.82], [5.85, 10.79, 8.0], [3.53, 4.24, 3.6], [0.77, 4.3, 3.12], [2.06, 6.55, 7.28], [10.96, 1.68, 6.81], [3.06, 9.04, 1.0], [9.3, 0.11, 0.11], [7.99, 2.73, 4.26], [5.45, 9.94, 10.78], [10.83, 6.42, 3.04]], "P": [[9.18, 10.99, 9.71], [1.21, 5.35, 6.92], [5.51, 0.94, 7.21], [7.09, 4.99, 9.75], [7.32, 6.76, 0.87], [4.84, 3.66, 3.09], [5.06, 10.69, 2.89], [1.8, 8.43, 0.43], [9.48, 10.73, 3.61], [10.75, 3.59, 0.3]]}}, "density": {"method": "The volume that VASP's r²SCAN+rVV10 gave after the learned potential's quench.", "known_error": "It was 4% from the measured density (root mean square) in 45 oxide glasses and dense films.", "g_per_cm3": 2.34}, "thermal_conductivity": {"method": "Calculated by the harmonic theory of Allen and Feldman, in r²SCAN+rVV10 without spin, by our plane-wave PAW DFT code. That relaxed the cell's atoms again at its volume, to 0.003 eV/Å, and found its force constants by perturbation theory, at 500 eV and Γ. They were interpolated to 4×4×4 wavevectors, with the long-ranged forces of the Born charges. A mode's diffusivity sums its couplings to the others by the heat flux, and we gave that sum's delta function a Gaussian's standard deviation of 1.6 meV, which is four spacings of the lower half of the modes. The modes have Bose–Einstein statistics, and the structure is frozen at every temperature. Anharmonicity, the long free paths of sound waves, any electrons' heat and a film's interfaces are left out.", "known_error": "It usually reads low, and it failed its check on films. For about 55 bulk oxide glasses at room temperature, it gave a median 0.8 of the measured value, and 0.65 to 1.1 for eight in ten. About a quarter of those were measured as diffusivities, which we multiplied by our own heat capacities. For 19 oxide and nitride films the median was 0.8 too, but that range was 0.5 to 1.6, and it predicted the changes between one laboratory's films no better than assuming none. In–Zn and In–Ga–Zn oxides read 0.45 to 0.75, and no oxide of Hf or Zr could be checked. Other temperatures are nearly unchecked, and the cold values can be much lower still, as Si₃N₄'s was at 100 K.", "at_300_k_w_per_m_k": 0.773, "along_x_y_and_z_at_300_k_w_per_m_k": [0.767, 0.681, 0.872], "by_temperature_w_per_m_k": {"100 K": 0.403, "150 K": 0.545, "200 K": 0.645, "250 K": 0.718, "300 K": 0.773, "400 K": 0.848, "500 K": 0.896, "600 K": 0.927}}, "dielectric_response": {"method": "Perturbation theory in r²SCAN+rVV10 by our DFT code, on a shifted 2×2×2 mesh, with the ions' part from the harmonic modes at Γ. One soft mode can dominate that part in a cell.", "known_error": "These weren't themselves checked against measurements. In 356 oxide cells both constants were a median 2% above those of a method in VASP, whose static constant erred by about 25% against measured oxides. That one was 1.6 to 1.8 times too high for five of nine films with much La or Zr, and only 0.4 to 0.6 of the four highest measured constants, those of Nb₂O₅, SrTa₂O₆, LaLuO₃ and a bismuth borate.", "electronic_dielectric_constant": 2.25, "static_dielectric_constant": 4.67, "mean_born_charges_e": {"Al": 2.75, "B": 2.13, "O": -1.59, "P": 3.49}}, "run_times": ["r²SCAN+rVV10 relaxation, perturbation theory with a field and Allen–Feldman sums in our DFT code (100 atoms): 392 s on 16 vCPUs (AMD EPYC)."]}